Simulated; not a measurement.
{"formula": "Ca2ZnMoO6", "space_group": "P2_1/c", "property": "phonon spectrum", "method": {"name": "harmonic phonons by finite displacements in r²SCAN", "program": "The DFT code for the forces and phonopy 4.13 for the interpolation, with our own scripts for the force constants and sums", "known_error": "In our tests of r²SCAN on insulators without moments, the highest optical frequency at Γ, without any longitudinal shift, was typically 1.3% from the measured one (91 crystals) and the entropy at 298 K 1.2% (62), with nine in ten within about 6 and 4%, but one soft polar mode was 30% too low."}, "notes": ["The force constants are from frozen waves at 8 distinct wavevectors, on a superlattice that is at least 10 Å across.", "The LO–TO splitting is from Born charges and ε∞ found by perturbation theory with r²SCAN.", "The sums over the modes are given whether or not the crystal survives to each temperature, and leave out anharmonicity and thermal expansion.", "An instability between the calculated wavevectors could be missed, as could a weak one to a uniform strain.", "The Debye temperature is that of a Debye spectrum with the same mean frequency, and can lie far from the usual one, which rests on the sound waves.", "The dispersion's lines are in the reciprocal axes of the conventional cell, and run from Γ up to the wave that doubles the primitive cell. A point with * is interpolated, which is least sure for the lowest branches, and can make a real mode imaginary. At ζ = 0 the longitudinal modes have their shift for that direction.", "Wavevectors q are in the reciprocal axes of the conventional cell.", "The remaining notes are on the crystal's structure and ground state.", "The gap in r²SCAN is typically 20 to 30% too narrow, by our tests."], "values": {"has_imaginary_modes": false, "highest_frequency_cm-1": 788, "optical_frequencies_at_gamma_cm-1": [94, 110, 124, 132, 135, 147, 152, 155, 162, 164, 169, 174, 186, 188, 196, 200, 203, 213, 214, 218, 239, 242, 255, 256, 264, 267, 289, 296, 296, 307, 319, 322, 342, 346, 348, 359, 403, 416, 417, 434, 450, 451, 464, 469, 476, 518, 528, 535, 562, 566, 579, 586, 591, 619, 698, 768, 788], "frequencies_at_zone_boundary_cm-1": {"q = (0, 0, 1/2)": [74, 74, 81, 81, 126, 126, 142, 142, 153, 153, 163, 163, 166, 166, 183, 183, 188, 188, 200, 200, 224, 224, 226, 226, 242, 242, 257, 257, 283, 283, 295, 295, 317, 317, 333, 333, 372, 372, 386, 386, 437, 437, 451, 451, 460, 460, 469, 469, 527, 527, 557, 557, 567, 567, 588, 588, 733, 733, 780, 780], "q = (1/2, 0, 0)": [85, 90, 102, 106, 108, 118, 120, 133, 134, 136, 139, 154, 164, 172, 191, 195, 203, 206, 210, 214, 221, 229, 231, 244, 247, 251, 251, 259, 262, 267, 291, 296, 318, 321, 325, 340, 363, 364, 377, 382, 411, 421, 442, 442, 453, 461, 496, 498, 500, 520, 525, 529, 571, 584, 588, 600, 745, 750, 779, 780], "q = (1/2, 1/2, 1/2)": [86, 86, 94, 94, 117, 117, 128, 128, 140, 140, 140, 140, 160, 160, 172, 172, 187, 187, 202, 202, 208, 208, 240, 240, 246, 246, 274, 274, 276, 276, 308, 308, 309, 309, 345, 345, 402, 402, 409, 409, 416, 416, 430, 430, 457, 457, 480, 480, 536, 536, 575, 575, 586, 586, 619, 619, 692, 692, 771, 771], "q = (0, 1/2, 1/2)": [88, 88, 103, 103, 105, 105, 130, 130, 132, 132, 145, 145, 186, 186, 196, 196, 211, 211, 213, 213, 224, 224, 229, 229, 245, 245, 272, 272, 278, 278, 304, 304, 313, 313, 334, 334, 356, 356, 379, 379, 425, 425, 449, 449, 452, 452, 490, 490, 505, 505, 524, 524, 584, 584, 590, 590, 752, 752, 778, 778], "q = (0, 1/2, 0)": [90, 90, 101, 101, 122, 122, 123, 123, 148, 148, 159, 159, 171, 171, 177, 177, 189, 189, 207, 207, 218, 218, 235, 235, 256, 256, 276, 276, 278, 278, 298, 298, 320, 320, 347, 347, 374, 374, 375, 375, 426, 426, 435, 435, 467, 467, 476, 476, 521, 521, 543, 543, 587, 587, 597, 597, 734, 734, 776, 776], "q = (1/2, 0, 1/2)": [94, 94, 99, 99, 118, 118, 128, 128, 136, 136, 154, 154, 159, 159, 195, 195, 205, 205, 212, 212, 216, 216, 238, 238, 243, 243, 251, 251, 280, 280, 307, 307, 311, 311, 330, 330, 365, 365, 391, 391, 423, 423, 439, 439, 469, 469, 472, 472, 515, 515, 558, 558, 578, 578, 600, 600, 730, 730, 778, 778], "q = (1/2, 1/2, 0)": [104, 104, 107, 107, 114, 114, 126, 126, 131, 131, 139, 139, 152, 152, 165, 165, 203, 203, 211, 211, 218, 218, 231, 231, 256, 256, 270, 270, 282, 282, 312, 312, 323, 323, 340, 340, 392, 392, 398, 398, 419, 419, 428, 428, 462, 462, 471, 471, 524, 524, 572, 572, 592, 592, 601, 601, 713, 713, 772, 772]}, "dispersion_cm-1": {"(ζ, 0, 0)": {"ζ = 0": [0, 0, 0, 94, 110, 124, 133, 135, 147, 152, 155, 164, 169, 174, 185, 188, 188, 196, 200, 213, 214, 218, 238, 242, 255, 256, 257, 264, 267, 289, 296, 296, 307, 319, 322, 342, 348, 353, 403, 416, 417, 434, 450, 451, 464, 469, 476, 478, 518, 528, 535, 564, 565, 583, 586, 619, 698, 746, 768, 788], "ζ = 1/4*": [64, 75, 91, 113, 117, 121, 128, 129, 147, 148, 152, 154, 166, 169, 184, 185, 191, 200, 202, 211, 222, 224, 229, 237, 244, 258, 258, 259, 262, 289, 303, 306, 308, 314, 328, 328, 356, 369, 389, 400, 417, 422, 441, 446, 465, 466, 475, 489, 509, 526, 532, 568, 571, 572, 579, 596, 724, 750, 772, 785], "ζ = 1/2": [85, 90, 102, 106, 108, 118, 120, 133, 134, 136, 139, 154, 164, 172, 191, 195, 203, 206, 210, 214, 221, 229, 231, 244, 247, 251, 251, 259, 262, 267, 291, 296, 318, 321, 325, 340, 363, 364, 377, 382, 411, 421, 442, 442, 453, 461, 496, 498, 500, 520, 525, 529, 571, 584, 588, 600, 745, 750, 779, 780]}, "(0, ζ, 0)": {"ζ = 0": [0, 0, 0, 94, 110, 132, 133, 135, 148, 152, 155, 162, 169, 174, 186, 188, 189, 200, 200, 203, 214, 216, 218, 239, 255, 256, 262, 264, 283, 289, 296, 297, 307, 319, 325, 346, 348, 359, 402, 403, 417, 434, 447, 451, 464, 469, 471, 476, 518, 528, 535, 562, 579, 586, 591, 618, 698, 742, 768, 788], "ζ = 1/4*": [49, 62, 97, 104, 107, 124, 127, 130, 157, 158, 159, 160, 165, 167, 172, 177, 179, 203, 203, 207, 214, 223, 228, 242, 247, 261, 267, 272, 279, 286, 295, 303, 312, 316, 340, 346, 358, 359, 390, 395, 421, 431, 438, 447, 463, 469, 475, 477, 519, 527, 529, 557, 581, 589, 592, 611, 713, 740, 769, 786], "ζ = 1/2": [90, 90, 101, 101, 122, 122, 123, 123, 148, 148, 159, 159, 171, 171, 177, 177, 189, 189, 207, 207, 218, 218, 235, 235, 256, 256, 276, 276, 278, 278, 298, 298, 320, 320, 347, 347, 374, 374, 375, 375, 426, 426, 435, 435, 467, 467, 476, 476, 521, 521, 543, 543, 587, 587, 597, 597, 734, 734, 776, 776]}, "(0, 0, ζ)": {"ζ = 0": [0, 0, 0, 94, 111, 124, 133, 135, 147, 155, 156, 164, 169, 174, 178, 188, 196, 200, 202, 213, 214, 218, 231, 242, 255, 256, 257, 264, 267, 291, 296, 296, 311, 319, 322, 342, 348, 359, 403, 416, 417, 432, 450, 451, 456, 464, 469, 476, 518, 528, 535, 565, 566, 582, 586, 619, 698, 753, 768, 788], "ζ = 1/4*": [41, 46, 74, 91, 105, 124, 135, 144, 148, 150, 162, 164, 172, 176, 184, 185, 189, 195, 199, 206, 215, 217, 231, 244, 245, 250, 253, 260, 272, 290, 291, 307, 308, 318, 326, 343, 352, 365, 396, 401, 429, 435, 450, 451, 457, 465, 466, 474, 522, 532, 535, 566, 566, 581, 583, 603, 711, 747, 772, 786], "ζ = 1/2": [74, 74, 81, 81, 126, 126, 142, 142, 153, 153, 163, 163, 166, 166, 183, 183, 188, 188, 200, 200, 224, 224, 226, 226, 242, 242, 257, 257, 283, 283, 295, 295, 317, 317, 333, 333, 372, 372, 386, 386, 437, 437, 451, 451, 460, 460, 469, 469, 527, 527, 557, 557, 567, 567, 588, 588, 733, 733, 780, 780]}}, "density_of_states": {"bin_width_cm-1": 40, "percent_of_modes": [0, 1, 8, 11, 9, 11, 8, 7, 5, 5, 6, 7, 2, 5, 6, 1, 0, 1, 2, 3]}, "mean_frequency_cm-1": 333, "mean_frequency_by_element_cm-1": {"Ca": 208, "Zn": 167, "Mo": 265, "O": 414}, "debye_temperature_of_the_mean_frequency_K": 639, "widest_gap_cm-1": 73, "branch_groups": [{"branches": 56, "range_cm-1": [0, 619], "kinetic_energy_percent": {"O": 58, "Ca": 21, "Zn": 11, "Mo": 10}}, {"branches": 2, "range_cm-1": [692, 754], "kinetic_energy_percent": {"O": 88}}, {"branches": 2, "range_cm-1": [768, 788], "kinetic_energy_percent": {"O": 99}}], "zero_point_energy_meV_per_atom": 61.9, "vibrational_free_energy_meV_per_atom": {"50 K": 62, "100 K": 60, "200 K": 51, "298 K": 34, "600 K": -56, "1000 K": -230}, "vibrational_entropy_J_per_K_mol_atoms": {"50 K": 1.0, "100 K": 4.7, "200 K": 13.1, "298 K": 20.3, "600 K": 35.6, "1000 K": 47.8}, "isochoric_heat_capacity_J_per_K_mol_atoms": {"50 K": 2.7, "100 K": 8.4, "200 K": 16.0, "298 K": 19.7, "600 K": 23.3, "1000 K": 24.3}, "isochoric_specific_heat_at_298_K_J_per_g_K": 0.584, "mean_on_site_force_constant_N_per_m": {"Ca": 122, "Zn": 127, "Mo": 553, "O": 192}, "rms_displacement_along_one_axis_at_298_K_Å": {"Ca": 0.088, "Zn": 0.08, "Mo": 0.062, "O": 0.085}, "rms_displacement_along_one_axis_at_0_K_Å": {"Ca": 0.049, "Zn": 0.042, "Mo": 0.032, "O": 0.057}, "rms_displacement_by_axis_at_298_K_Å": {"Ca": {"a": 0.088, "b": 0.083, "c": 0.09}, "Zn": {"a": 0.083, "b": 0.08, "c": 0.076}, "Mo": {"a": 0.063, "b": 0.061, "c": 0.061}, "O": {"a": 0.085, "b": 0.084, "c": 0.085}}}, "structure": {"cell": {"a": 5.393, "b": 5.59, "c": 9.36, "beta": 124.9}, "sites": [["Ca", "4e", 0.2341, 0.0569, 0.7476], ["Zn", "2a", 0, 0, 0], ["Mo", "2d", 0.5, 0, 0.5], ["O", "4e", 0.1667, 0.1906, 0.4546], ["O", "4e", 0.2618, 0.716, 0.4483], ["O", "4e", 0.3533, 0.03, 0.2599]], "relaxed_in": "r²SCAN", "starting_structure": "a calculated one from the Alexandria database"}, "ground_state": {"method": "r²SCAN", "program": "dft", "energy_above_hull_meV_per_atom": 33, "magnetic_order": "none"}, "notes_on_the_results": {"notes": ["The optical frequencies at Γ are without the shift of the longitudinal modes, which takes none above the highest.", "The zone's boundary is listed only where a wave doubles the cell. The softest mode there has 32% of its kinetic energy on Mo, 25% on Zn, 22% on O and 21% on Ca, and moves the atoms mostly along a."]}, "run_times": {"this_property": ["r²SCAN single point, 37 runs (20 atoms, 64 k-points): 9 to 32 s each on 4 vCPUs, summing to 13 min.", "r²SCAN single point, 108 runs (40 atoms, 32 k-points): 11 to 36 s each on 16 vCPUs, summing to 32 min.", "r²SCAN DFPT permittivity and Born charges with their ground state (20 atoms, 72 k-points, further k-points of its own for the field's response): 24 s on 16 vCPUs (Intel Xeon).", "phonopy, phonon spectrum and thermal properties from given force constants (20 atoms): 16 s on 4 vCPUs (Intel Xeon).", "phonopy, phonon density of states from given force constants (20 atoms): 6 s on 4 vCPUs (Intel Xeon).", "phonopy, phonon dispersion from given force constants (20 atoms): 2 s on 4 vCPUs (Intel Xeon).", "Together these used 9.5 vCPU-hours."]}}